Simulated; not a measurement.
{"formula": "Sn4Bi", "space_group": "P2_1/c", "property": "plasma frequency and Fermi velocity", "method": {"name": "r²SCAN+rVV10", "program": "The DFT code and BoltzTraP2 26.3.1", "known_error": "In our tests on 28 metals, its plasma frequencies missed the measured ones by 13% in the median and were mostly too high, most of all in the magnets Fe and FeSn, at 1.7 and 2.6 times the measured."}, "notes": ["The sums over the Fermi surface are at 300 K, without spin–orbit coupling. The plasma frequency is Drude's, unscreened. All electrons are taken to have one mean free path λ, which isn't calculated. Correlations that make electrons heavier are left out."], "caution": "Some of these results are doubtful; see the notes after them.", "values": {"plasma_frequency_eV": 6.46, "rms_fermi_velocity_1e5_m_per_s": 9.65, "resistivity_times_mean_free_path_1e-16_ohm_m2": 12.1, "lowest_plasma_frequency_eV": 6.29, "highest_plasma_frequency_eV": 6.67, "resistivity_times_mean_free_path_along_best_axis_1e-16_ohm_m2": 11.5, "resistivity_times_mean_free_path_along_worst_axis_1e-16_ohm_m2": 12.6}, "structure": {"cell": {"a": 6.696, "b": 6.991, "c": 6.953, "beta": 118.34}, "sites": [["Sn", "4e", 0.2188, 0.0891, 0.682], ["Sn", "4e", 0.3832, 0.7049, 0.9352], ["Bi", "2a", 0, 0, 0]], "relaxed_in": "r²SCAN+rVV10", "starting_structure": "a calculated one from the Alexandria database"}, "ground_state": {"method": "r²SCAN+rVV10", "program": "dft", "energy_above_hull_meV_per_atom": 129, "magnetic_order": "none"}, "notes_on_the_results": {"notes": ["The plasma frequency is 6.67 eV at 2° from [10−1], 6.41 along b and 6.29 at 5° from [101], with a root mean square of 6.46. On their own k-mesh, these sums have 0.49 states per eV and atom at the Fermi level.", "The resistivity times λ is 11.5 × 10⁻¹⁶ Ω m² at 5° from [10−1], 12.4 along b and 12.6 at 8° from [101], with a harmonic mean of 12.1.", "A check of the slopes at some points suggests that the interpolation makes the plasma frequency about 4% too low."]}, "run_times": {"this_property": ["r²SCAN+rVV10 single point with band energies, 19 runs (10 atoms, 180 k-points): from 12 s (bands at 320 k-points) to 1.9 min (bands at 1,778 k-points) on 16 vCPUs, summing to 18 min.", "BoltzTraP2, band interpolation and Boltzmann transport, 4 runs (10 atoms, 10 bands): from 11 s (86 irreducible k-points) to 23 s (1,505 irreducible k-points) on 4 vCPUs (Intel Xeon), summing to 62 s.", "BoltzTraP2, band interpolation and Boltzmann transport, 2 runs (10 atoms, 10 bands): 48 s (4,359 irreducible k-points) and 7.3 min (12,448 irreducible k-points) on 32 vCPUs (AMD EPYC).", "Together these used 9.2 vCPU-hours."]}}